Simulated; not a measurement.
{"material": "Ca₀.₅Pb₀.₅Hf₀.₅Sn₀.₅O₃/KSbO₃ on Ca₀.₅Pb₀.₅Hf₀.₅Sn₀.₅O₃(001)", "family": "junctions of perovskite oxides", "design": {"substrate": "Ca0.5Pb0.5Hf0.5Sn0.5O3", "face": "001", "first": "Ca0.5Pb0.5Hf0.5Sn0.5O3", "second": "KSbO3"}, "method": "PAW at 520 eV. Each layer is relaxed in r²SCAN as a strained bulk crystal. Its band edges are those of a dielectric-dependent hybrid, which is PBE0 with its share of exact exchange set once to the inverse of the layer's electronic permittivity in r²SCAN. r²SCAN adds the shifts from a finer k-mesh and from spin–orbit coupling. The potentials at the atoms of an r²SCAN superlattice line up the two layers, whose middles are held while the interfaces relax, and the barriers are the mean of its two interfaces'.", "check_against_measurements": {"summary": "The barrier for holes was compared with five measured junctions (Schafranek et al., 2011; Treske et al., 2015; Baniecki et al., 2017; Kim et al., 2019; Hoffmann et al., 2026), which are too few for a verdict. Two of the five are photoemission values that their authors think 0.3 and 0.4 eV too small, and two more junctions were left out since laboratories disagree. Its mean error was 0.58 eV in a value, more than the measured values' mean size of 0.34 eV, and 0.43 eV in a change between two junctions, which beats predicting no change (0.73 eV) only through one of the five. Two barriers calculated as 1.1 eV were measured as 0.16 and 0.30 eV, and one calculated as −0.54 eV as 0.15 eV. HSE06, which hadn't been chosen beforehand, did better on the same five, with 0.37 eV in a value and 0.16 eV in a change. The barrier for electrons did worse than predicting no change, with a mean error of 1.2 eV on six junctions, whose values were derived from valence offsets and gaps, or from tunnelling fits that their authors call underestimates (Kim et al., 2017 and 2019; Cho et al., 2021). Alloys and the gaps are unchecked.", "properties": {"barrier for holes": {"bar": "missed, with too few cases, an error in a change of 0.43 eV, against a bar of 0.35 and 0.73 for predicting no change, and an error in a value of 0.58 eV, against a bar of 0.17", "least_change_taken_as_resolved": "0.75 eV"}}, "failed": {"barrier for electrons": "an error in a change of 0.83 eV, against a bar of 0.13 and 0.27 for predicting no change"}}, "no_result": "A layer has next to no gap in r²SCAN, so it has no permittivity to set the hybrid by.", "run_times": ["r²SCAN relaxation of a strained layer in the DFT code, 4 runs (20 atoms): 41 to 105 s each on 16 vCPUs (Intel Xeon).", "r²SCAN bands and permittivity of a strained layer in the DFT code (20 atoms): 227 s on 16 vCPUs (Intel Xeon).", "r²SCAN bands and permittivity of a strained layer in the DFT code, with no result: 10 s on 16 vCPUs (Intel Xeon).", "r²SCAN relaxation of the superlattice (120 atoms): 582 s on 16 vCPUs (Intel Xeon)."]}